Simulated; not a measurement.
{"step": "SiF2I2* → SiF2I* + I*", "face": "C54-TiSi₂(131)", "about": "Part of a network of reactions for the thermal atomic layer deposition of TiSi2 on itself. The slab was cut from the crystal at rev-vdW-DF2's lattice (a = 4.805, b = 8.267, c = 8.541 Å), and is 7.5 Å thick, with its lowest 50% of atoms held and Si and Ti outermost. In rev-vdW-DF2 its surface energy is 10% above that of the lowest face that was tried, (111), at chemical potentials midway between those of the film's equilibria with its two neighbouring solids. In rev-vdW-DF2's tests of this slab with Cl, CO and an adatom, a finer k-mesh than the energies' moved an energy of adsorption by up to 0.01 eV (0.8%), a wider cell (where the site was the same) by 0.008 eV (0.5%), and more held layers by 0.01 eV (0.7%), where the percentages are of those energies' mean size. By rev-vdW-DF2's static energies this ending would take up more Si even at the film's Si-poor limit, so a lone fragment here binds to a face that would probably be partly covered. The film is taken to be this form of the crystal, though it may grow in another, or be amorphous.", "method": "Plane-wave PAW DFT in our DFT code. rev-vdW-DF2 made the structures and vibrations, from starts that learned potentials proposed, and r²SCAN+rVV10, optB88-vdW and RPBE are single points on those structures. optB88-vdW is close kin to rev-vdW-DF2, so their agreement shows little, and RPBE has no dispersion, so it binds large fragments too weakly. A star marks what is adsorbed. Each fragment is alone in its cell on a clean face, where a film that grows is crowded and rough. Energies are electronic, with no zero-point energy unless they say so. The slab is Ti24Si48, with its lowest 36 atoms held, in a cell of 1.11 nm² by 25 Å, with a dipole correction. Its k-mesh is 2×2 shifted for structures and 3×3 shifted for energies, which are extrapolated from a Gaussian smearing of 0.2 eV. Each energy had a search for lower electronic states. rev-vdW-DF2's also tested for a magnet, and the other methods have spin only where it found one. Wavenumbers are with the slab held still, so by the reduced mass the stretch of a bond to one of its atoms is too low, by up to about half where that atom is much the lighter. Reactants and products are each at their lowest found, and apart, from runs that aren't among those timed here. For a metal complex that any cycle doses, a whole silane, H2, O2, O3 and N2O, that is only among the forms in which it lands from the gas. Free molecules and solids were relaxed in rev-vdW-DF2 too, in cells and meshes of their own, and each method has one cutoff for them and the slab. Atoms count as bonded within 1.22 times the sum of their covalent radii plus 0.1 Å, and hollows of different stacking aren't told apart.", "search": "The learned potential PET-MAD began 18 scans and 40 guesses with the bonds half made, and refined the lowest, which it also tried at 24 other places. Another learned potential climbed from 32 copies of the lowest tops. DFT tried 2 of the lowest paths, and a lower one may exist. Moves between sites and conformers are taken to be faster than the step. One calculator jumped between all these structures, which is the likely cause of any warning on its trajectory's energy.", "known_errors": ["Against 15 barriers of small molecules on Ru, Rh, Ir and NiAl, derived from measurements (three are those of functionals that match molecular beams, one of them RPBE), the mean absolute error was 0.41 eV (46% of the mean size) in rev-vdW-DF2, 0.50 (55%) in r²SCAN+rVV10, 0.35 (39%) in optB88-vdW and 0.16 (18%) in RPBE. On average rev-vdW-DF2 put the 7 from the gas 0.56 eV (77%) too low, the 5 splittings on the surface 0.29 eV (31%) too low and the 3 recombinations 0.28 eV (22%) too high. In rev-vdW-DF2, 29 differences between them of over 0.2 eV (0.87 on average) were 58% off, and 86% had the right sign. So rev-vdW-DF2 missed our pass mark (0.2 eV and 25%, with differences under 50% off and 85% right in sign). RPBE met it. Trends between faces are barely tested. No measured case had a halogen, a precursor or a large ligand, or was on Mo or a silicide.", "A random 162 steps were searched again on PET-MAD alone, about three times as hard and from another seed. In rev-vdW-DF2 its top was over 0.1 eV lower (about 14% of a typical barrier) in 24, and that much higher in 11. Only 10 of the lower ones were converged saddles that lead to the products, and those were at most 0.5 eV lower.", "As a test of the program alone, VASP made r²SCAN+rVV10 single points on the same structures for 1099 steps of smaller fragments without spin. Its barriers differed from our DFT code's by a mean 0.004 eV (0.6% of their mean size), and by at most 0.03."], "outcome": "On the lowest proposed path DFT found no saddle, and its start relaxed straight to the products. The top is no stationary point: DFT relaxed it with its reacting coordinates held where PET-MAD's path was highest, and with springs on any other bond within the adsorbate that was about to part. Its distances from the slab were held too, as a first relaxation slid away from that point or was otherwise unsound.", "top_above_the_free_molecule_eV": {"r²SCAN+rVV10": -2.15, "optB88-vdW": -2.35, "RPBE": -0.87, "signs": "agree"}, "rates": {"about": "By transition-state theory, at kT/h over the highest in free energy of the top and the two sides, with no tunnelling, diffusion or count of equivalent paths. Where two fragments meet, a constant is per site, and is to be multiplied by both coverages. The adsorbate's atoms vibrate harmonically on a rigid slab, with imaginary modes and those under 50 cm⁻¹ raised to that, which understates the entropy of what is loosely bound.", "°C": [200, 300, 400], "backward": {"rev-vdW-DF2_zero_point_change_to_the_top_eV": -0.01, "rev-vdW-DF2_prefactor_over_the_top_at_300_°C_per_s": "6.3e+12", "log10_rate_constant_per_s": {"rev-vdW-DF2": [-0.9, 1.5, 3.2], "r²SCAN+rVV10": [-2.1, 0.5, 2.4], "optB88-vdW": [-0.6, 1.7, 3.4], "RPBE": [-2.0, 0.6, 2.4], "range": [1.5, 1.2, 1.0], "range_without_RPBE": [1.5, 1.2, 1.0]}}}, "in_rev-vdW-DF2": {"apart": {"SiF2I*": "Si to 2 Ti; F to 1 Ti; I to 1 Ti", "I*": "I to 1 Ti"}, "along_the_path": {"top": {"eV_against_the_top_on_the_structures_mesh": 0.0, "parting_Si2–I4_Å": 3.0, "bonded": "Si to 1 Ti; F to 1 Ti; I to 1 Ti (×2)"}, "after": {"eV_against_the_top_on_the_structures_mesh": -0.67, "parting_Si2–I4_Å": 5.27, "bonded": "Si to 1 Ti; I to 2 Ti; I to 1 Ti"}}, "at_the_top": {"bonds_to_the_slab_Å": {"Si2–Ti(s)": [2.54], "F3–Ti(s)": [2.41], "I4–Ti(s)": [2.83], "I5–Ti(s)": [2.67]}, "own_bonds_Å": {"F1–Si2": 1.59, "Si2–F3": 1.67, "Si2–I4": 3.0}, "bader_charge_e": -1.08, "bader_charges_e": {"F1": -0.86, "Si2": 1.55, "F3": -0.88, "I4": -0.43, "I5": -0.45}, "work_function_eV": {"clean": 4.38, "with_it": 5.23}, "d_band_centre_of_the_bonded_atoms_when_clean_eV": 1.04, "largest_move_of_a_slab_atom_Å": 0.17, "wavenumbers_cm-1": "56i 24 34 39 46 80 102 117 141 147 171 204 345 668 864", "structure_Å": "F1 0.00 0.00 3.69; Si2 0.09 -0.02 2.10; F3 0.96 -1.44 1.91; I4 1.42 2.64 2.48; I5 -2.84 -1.31 2.65; Ti(s) 0.40 1.51 0.10; Ti(s) 1.30 -1.48 -0.48; Ti(s) -3.25 -1.78 0.05"}}, "notes": ["SiF2I2* has no energy, as it relaxed to SiF2* + 2 I*."], "doubts": ["Some of these results are doubtful; see the notes after them."], "notes_on_the_results": {"doubts": ["On PET-MAD the molecule broke as it landed in 45 of 112 tries, so it probably also has a faster way to split than this one."]}, "run_times": ["a search for a fragment's poses with the learned potential PET-MAD (77 atoms): 1,184 s on 16 vCPUs (AMD EPYC).", "a search for a step's saddles with the learned potential PET-MAD (77 atoms): 414 s on 16 vCPUs (AMD EPYC).", "rev-vdW-DF2 search for a saddle and its ends in our DFT code, with the learned potential PET-MAD choosing the steps, 3 runs (77 atoms): 211 to 2,043 s each on 16 vCPUs (AMD EPYC, Intel Xeon).", "rev-vdW-DF2 relaxation of a slab in our DFT code (72 atoms): 31 s on 16 vCPUs (AMD EPYC).", "rev-vdW-DF2 single point on a slab in our DFT code, with a search for lower electronic states, 3 runs (72 to 77 atoms): 14 to 344 s each on 16 vCPUs (AMD EPYC, Intel Xeon).", "r²SCAN+rVV10 single point on a slab in our DFT code, with a search for lower electronic states, 2 runs (72 to 77 atoms): 104 to 169 s each on 16 vCPUs (AMD EPYC, Intel Xeon).", "optB88-vdW single point on a slab in our DFT code, with a search for lower electronic states, 2 runs (72 to 77 atoms): 31 to 39 s each on 16 vCPUs (AMD EPYC).", "RPBE single point on a slab in our DFT code, with a search for lower electronic states, 2 runs (72 to 77 atoms): 40 to 59 s each on 16 vCPUs (Intel Xeon).", "searches for saddles and their ends with a learned potential, and not DFT (77 atoms): 27 s on one shared H100.", "rev-vdW-DF2 relaxation of a held top in our DFT code, with the learned potential PET-MAD choosing the steps (77 atoms): 58 s on 16 vCPUs (AMD EPYC).", "rev-vdW-DF2 force constants of an adsorbate by finite differences in our DFT code (77 atoms): 818 s on 16 vCPUs (Intel Xeon)."]}